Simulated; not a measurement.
{"step": "MoCl* + H* → Mo* + HCl*", "face": "hexagonal MoSi₂(10-11)", "about": "Part of a network of reactions for the thermal atomic layer deposition of MoSi2 on itself. The slab was cut from the crystal at rev-vdW-DF2's lattice (a = 4.612, c = 6.600 Å), and is 6.8 Å thick, with its lowest 45% of atoms held and Si outermost. In rev-vdW-DF2 it had the lowest surface energy, by only 0.7%, of 24 endings of 6 low-index faces that aren't polar, each in its smallest cell, at chemical potentials midway between those of the film's equilibria with its two neighbouring solids. In rev-vdW-DF2's tests of this slab with Cl, CO and an adatom, a finer k-mesh than the energies' moved an energy of adsorption by up to 0.02 eV (1.5%), a wider cell (where the site was the same) by 0.02 eV (1.3%), and more held layers by 0.03 eV (2.0%), where the percentages are of those energies' mean size. The solid MoSi2 of a cycle's reactions is the usual form, against which this one's static energy is +0.028 eV an atom in rev-vdW-DF2. The film is taken to be this form of the crystal, though it may grow in another, or be amorphous.", "method": "Plane-wave PAW DFT in our DFT code. rev-vdW-DF2 made the structures and vibrations, from starts that learned potentials proposed, and r²SCAN+rVV10, optB88-vdW and RPBE are single points on those structures. optB88-vdW is close kin to rev-vdW-DF2, so their agreement shows little, and RPBE has no dispersion, so it binds large fragments too weakly. A star marks what is adsorbed. Each fragment is alone in its cell on a clean face, where a film that grows is crowded and rough. Energies are electronic, with no zero-point energy unless they say so. The slab is Mo18Si42, with its lowest 27 atoms held, in a cell of 1.07 nm² by 22.5 Å, with a dipole correction. Its k-mesh is 2×2 shifted for structures and 3×3 for energies, which are extrapolated from a Gaussian smearing of 0.2 eV. Each energy had a search for lower electronic states. rev-vdW-DF2's also tested for a magnet, and the other methods have spin only where it found one. Wavenumbers are with the slab held still, so by the reduced mass the stretch of a bond to one of its atoms is too low, by up to about half where that atom is much the lighter. Reactants and products are each at their lowest found, and apart, from runs that aren't among those timed here. Atoms count as bonded within 1.22 times the sum of their covalent radii plus 0.1 Å, and hollows of different stacking aren't told apart.", "search": "The learned potential PET-MAD began 18 scans and 40 guesses with the bonds half made, and refined the lowest, which it also tried at 24 other places. Another learned potential climbed from 32 copies of the lowest tops. DFT tried 3 of the lowest paths, and a lower one may exist. Moves between sites and conformers are taken to be faster than the step. One calculator jumped between all these structures, which is the likely cause of any warning on its trajectory's energy.", "known_errors": ["Against 15 barriers of small molecules on Ru, Rh, Ir and NiAl, derived from measurements (three are those of functionals that match molecular beams, one of them RPBE), the mean absolute error was 0.41 eV (46% of the mean size) in rev-vdW-DF2, 0.50 (55%) in r²SCAN+rVV10, 0.35 (39%) in optB88-vdW and 0.16 (18%) in RPBE. On average rev-vdW-DF2 put the 7 from the gas 0.56 eV (77%) too low, the 5 splittings on the surface 0.29 eV (31%) too low and the 3 recombinations 0.28 eV (22%) too high. In rev-vdW-DF2, 29 differences between them of over 0.2 eV (0.87 on average) were 58% off, and 86% had the right sign. So rev-vdW-DF2 missed our pass mark (0.2 eV and 25%, with differences under 50% off and 85% right in sign). RPBE met it. Trends between faces are barely tested. No measured case had a halogen, a precursor or a large ligand, or was on Mo or a silicide.", "In all 26 whole reactions that were checked against tabulated enthalpies (of metal halides, carbonyls and RuO₄), all four methods put the way from the gaseous precursor to the film too far uphill, by a mean 1.6 to 1.9 eV a molecule (47% to 57% of the mean size). Their spread doesn't show this error, and how it's shared among the steps is unknown.", "A random 162 steps were searched again on PET-MAD alone, about three times as hard and from another seed. In rev-vdW-DF2 its top was over 0.1 eV lower (about 14% of a typical barrier) in 24, and that much higher in 11. Only 10 of the lower ones were converged saddles that lead to the products, and those were at most 0.5 eV lower.", "As a test of the program alone, VASP made r²SCAN+rVV10 single points on the same structures for 1099 steps of smaller fragments without spin. Its barriers differed from our DFT code's by a mean 0.004 eV (0.6% of their mean size), and by at most 0.03."], "outcome": "The top is a saddle that was converged on DFT's forces, with a negative curvature along its mode. DFT relaxations from its two sides gave the structures before and after it. Those could stop at 0.05 eV/Å, so either may be a shelf and no true minimum. The saddle's mode hardly changes the reacting Mo–Cl or Cl–H distance, so it's mainly another motion, such as a turn, a slide or an approach to the slab.", "top_above_the_reactants_eV": {"rev-vdW-DF2": 2.37, "r²SCAN+rVV10": 2.56, "optB88-vdW": 2.39, "RPBE": 2.23, "range": "0.33 eV, 14% of their mean size (0.19 eV without RPBE)"}, "reaction_energy_eV": {"rev-vdW-DF2": 2.26, "r²SCAN+rVV10": 2.7, "optB88-vdW": 2.23, "RPBE": 2.18, "range": "0.52 eV, 22% of their mean size (0.47 eV without RPBE)", "signs": "agree"}, "rates": {"about": "By transition-state theory, at kT/h over the highest in free energy of the top and the two sides, with no tunnelling, diffusion or count of equivalent paths. Where two fragments meet, a constant is per site, and is to be multiplied by both coverages. The adsorbate's atoms vibrate harmonically on a rigid slab, with imaginary modes and those under 50 cm⁻¹ raised to that, which understates the entropy of what is loosely bound.", "°C": [200, 300, 400], "forward": {"rev-vdW-DF2_zero_point_change_to_the_top_eV": -0.03, "rev-vdW-DF2_prefactor_over_the_top_at_300_°C_per_s": "1.0e+14", "log10_rate_constant_per_s": {"rev-vdW-DF2": [-11.0, -6.6, -3.4], "r²SCAN+rVV10": [-14.2, -9.0, -5.4], "optB88-vdW": [-11.3, -6.8, -3.6], "RPBE": [-9.6, -5.3, -2.4], "range": [4.6, 3.7, 3.0], "range_without_RPBE": [3.2, 2.4, 2.0]}}, "backward": {"rev-vdW-DF2_zero_point_change_to_the_top_eV": -0.01, "rev-vdW-DF2_prefactor_over_the_top_at_300_°C_per_s": "3.5e+12", "log10_rate_constant_per_s": {"rev-vdW-DF2": [11.4, 11.6, 11.8], "r²SCAN+rVV10": [13.0, 13.1, 13.1], "optB88-vdW": [10.8, 11.2, 11.4], "RPBE": [12.1, 12.2, 12.3], "range": [2.2, 1.9, 1.7], "range_without_RPBE": [2.2, 1.9, 1.7]}}}, "in_rev-vdW-DF2": {"apart": {"MoCl*": "Mo to 2 Mo and 3 Si", "H*": "H to 1 Mo and 1 Si", "Mo*": "Mo to 2 Mo and 4 Si", "HCl*": "no bond to the slab"}, "along_the_path": {"before": {"eV_against_the_top_on_the_structures_mesh": -2.13, "parting_Mo1–Cl2_Å": 2.27, "forming_Cl2–H3_Å": 4.55, "bonded": "Mo to 2 Mo and 3 Si; H to 1 Si"}, "top": {"eV_against_the_top_on_the_structures_mesh": 0.0, "parting_Mo1–Cl2_Å": 4.77, "forming_Cl2–H3_Å": 1.31, "bonded": "Mo to 2 Mo and 4 Si"}, "after": {"eV_against_the_top_on_the_structures_mesh": -0.02, "parting_Mo1–Cl2_Å": 5.28, "forming_Cl2–H3_Å": 1.31, "bonded": "Mo to 2 Mo and 4 Si"}}, "at_the_top": {"bonds_to_the_slab_Å": {"Mo1–Si(s)": [2.35, 2.36, 2.42, 3.11], "Mo1–Mo(s)": [2.58, 3.39]}, "own_bonds_Å": {"Cl2–H3": 1.31}, "bader_charge_e": -0.03, "bader_charges_e": {"Mo1": 0.04, "Cl2": -0.33, "H3": 0.26}, "work_function_eV": {"clean": 5.07, "with_it": 4.83}, "d_band_centre_of_the_bonded_atoms_when_clean_eV": -0.2, "largest_move_of_a_slab_atom_Å": 0.37, "wavenumbers_cm-1": "111i 31 39 61 143 187 224 253 2600", "structure_Å": "Mo1 0.00 0.00 0.70; Cl2 -1.84 3.90 2.73; H3 -2.07 3.97 1.45; Mo(s) -1.24 -1.04 -2.28; Mo(s) 1.64 -0.62 -1.19; Si(s) -0.27 1.22 -1.30; Si(s) -2.35 -0.05 0.11; Si(s) 2.62 1.54 0.04; Si(s) -0.55 -2.21 0.10"}}, "notes": ["In r²SCAN+rVV10 the top lies below the reactants or the products, so the barrier is only the rise to the higher of those."], "run_times": ["a search for a fragment's poses with the learned potential PET-MAD (62 atoms): 90 s on 16 vCPUs (AMD EPYC).", "a search for a step's saddles with the learned potential PET-MAD (63 atoms): 1,451 s on 16 vCPUs (Intel Xeon).", "rev-vdW-DF2 search for a saddle and its ends in our DFT code, with the learned potential PET-MAD choosing the steps (63 atoms): 1,045 s on 16 vCPUs (Intel Xeon).", "rev-vdW-DF2 relaxation of a slab in our DFT code (60 atoms): 35 s on 16 vCPUs (Intel Xeon).", "rev-vdW-DF2 single point on a slab in our DFT code, with a search for lower electronic states, 3 runs (60 to 63 atoms): 17 to 202 s each on 16 vCPUs (AMD EPYC).", "r²SCAN+rVV10 single point on a slab in our DFT code, with a search for lower electronic states, 2 runs (60 to 63 atoms): 61 to 98 s each on 16 vCPUs (AMD EPYC).", "optB88-vdW single point on a slab in our DFT code, with a search for lower electronic states, 2 runs (60 to 63 atoms): 64 to 101 s each on 16 vCPUs (Intel Xeon).", "RPBE single point on a slab in our DFT code, with a search for lower electronic states, 2 runs (60 to 63 atoms): 34 to 57 s each on 16 vCPUs (Intel Xeon).", "searches for saddles and their ends with a learned potential, and not DFT (63 atoms): 31 s on one shared H100.", "rev-vdW-DF2 force constants of an adsorbate by finite differences in our DFT code (63 atoms): 297 s on 16 vCPUs (Intel Xeon)."]}